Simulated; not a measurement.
{"formula": "Zr2BCl2", "space_group": "R-3m", "property": "electric field gradients and quadrupole couplings", "method": {"name": "r²SCAN+rVV10", "program": "dft", "known_error": "In our tests on 74 crystals, 83 quadrupole couplings of various elements lay typically 10% from the measured ones, and within 25% four times in five, though small ones can be far off."}, "notes": ["The gradients are for atoms at rest. Vzz is the tensor's principal value of largest size. A coupling is the size of eQVzz/h, for the isotope's tabulated quadrupole moment Q (Stone, IAEA, INDC(NDS)-0833, 2021)."], "caution": "Some of these results are doubtful; see the notes after them.", "values": {"sites": {"Zr": {"Vzz_1e21_V_per_m2": 0.62, "asymmetry": 0.0, "isotope": "91Zr", "quadrupole_coupling_size_MHz": 2.63, "highest_NQR_line_MHz": 0.788}, "B": {"Vzz_1e21_V_per_m2": 0.04, "asymmetry": 0.0, "isotope": "11B", "quadrupole_coupling_size_MHz": 0.04, "highest_NQR_line_MHz": 0.02}, "Cl": {"Vzz_1e21_V_per_m2": 0.7, "asymmetry": 0.0, "Vzz_axis": "along c", "isotope": "35Cl", "quadrupole_coupling_size_MHz": 1.38, "highest_NQR_line_MHz": 0.688}}}, "structure": {"cell": {"a": 3.501, "c": 27.117}, "sites": [["Zr", "6c", 0, 0, 0.3807], ["B", "3a", 0, 0, 0], ["Cl", "6c", 0, 0, 0.2221]], "relaxed_in": "r²SCAN+rVV10", "starting_structure": "a calculated one from the Alexandria database"}, "ground_state": {"method": "r²SCAN+rVV10", "program": "dft", "energy_above_hull_meV_per_atom": 0, "magnetic_order": "none"}, "notes_on_the_results": {"notes": ["By Löwdin's projections, Cl's p orbital along the axis of Vzz holds 1.79 electrons, and the two across it 1.79 each on average. These counts move charge from anions to cations, so they compare only between sites with like neighbours, and to about 0.03 electron. In our tests an imbalance of under 0.2 electron followed the gradient poorly.", "At Zr and B, a coarser mesh of k-points may change the gradient by up to a quarter, or by 0.04 × 10²¹ V/m² where it is small."]}, "run_times": {"this_property": ["r²SCAN+rVV10 single point with electric field gradients, 2 runs (5 atoms): 7 s (2,700 k-points) and 12 s (4,563 k-points) on 16 vCPUs (Intel Xeon).", "r²SCAN+rVV10 single point (5 atoms, 1,024 k-points): 17 s on 4 vCPUs (Intel Xeon).", "Together these used 6.2 vCPU-minutes."]}}